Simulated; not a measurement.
{"formula": "Sr4PtCu3", "space_group": "Pmm2", "property": "Bader charges", "method": {"name": "r²SCAN, with Bader's analysis of the density", "program": "our DFT code", "known_error": "In our tests on over 100 crystals, our DFT code's and VASP's mean charges of an element differed by 0.01 e in the median, and by about 0.3 e at most, in perchlorates, where our DFT code's match a calculation with all the electrons."}, "notes": ["Sites are numbered by element in the order of the structure's list, and are given only where an element's atoms differ by 0.05 e or more.", "A Bader charge is not an oxidation state: in a salt it's usually smaller, and in an alloy it also counts how the atoms share the space.", "Our own script averages the atoms' charges, and gives any maximum of the density on a bond between two like atoms of a non-metal or metalloid to those atoms.", "Electrons between the atoms, as in an electride, count as an atom's unless the density has a maximum there.", "The values leave out spin–orbit coupling."], "structure": {"cell": {"a": 4.402, "b": 4.399, "c": 11.445}, "sites": [["Sr", "1a", 0, 0, 0], ["Sr", "1b", 0, 0.5, 0.2871], ["Sr", "1c", 0.5, 0, 0.5171], ["Sr", "1d", 0.5, 0.5, 0.7883], ["Pt", "1a", 0, 0, 0.7127], ["Cu", "1b", 0, 0.5, 0.5935], ["Cu", "1c", 0.5, 0, 0.1952], ["Cu", "1d", 0.5, 0.5, 0.0955]], "relaxed_in": "r²SCAN", "starting_structure": "a calculated one from the Alexandria database"}, "values": {"mean_charges_e": {"Sr": 1.26, "Pt": -1.77, "Cu": -1.09}, "charges_of_unlike_sites_e": {"Sr1": 1.25, "Sr2": 1.24, "Sr3": 1.26, "Sr4": 1.29, "Cu1": -0.93, "Cu2": -1.18, "Cu3": -1.16}, "mean_basin_volumes_Å3": {"Sr": 22.6, "Pt": 37.2, "Cu": 31.2}}, "ground_state": {"method": "r²SCAN", "program": "our DFT code", "energy_above_hull_meV_per_atom": 34, "magnetic_order": "none"}, "run_times": {"this_property": ["Our DFT code, r²SCAN single point with Bader charges (8 atoms, 384 k-points): 69 s on 4 vCPUs (AMD EPYC)."]}}